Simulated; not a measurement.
{"formula": "Cs2RbKF4", "space_group": "P2/m", "property": "spin–orbit splittings at the band edges", "method": {"name": "r²SCAN with spin–orbit coupling", "program": "dft", "known_error": "In our tests on 11 semiconductors with no atom heavier than tellurium, r²SCAN's split-off energies were typically 5% under the measured ones (in Carrier and Wei, arXiv:cond-mat/0403409), while its gaps are usually too narrow, and its spin splittings have had only one test against measurement (Sakano et al., arXiv:1205.3005)."}, "notes": ["The bands, and so the gap, were made self-consistent with spin–orbit coupling, with no atom moved.", "The crystal has an inversion, which with time reversal keeps every level twofold, so no band's spins are split.", "Coordinates of k are in the reciprocal axes of the conventional cell.", "The remaining notes are on the crystal's structure and ground state.", "The gap of a halide in r²SCAN is typically 25 to 35% too narrow, by our tests."], "structure": {"cell": {"a": 7.029, "b": 4.058, "c": 7.059, "beta": 109.35}, "sites": [["Cs", "1a", 0, 0, 0], ["Cs", "1e", 0.5, 0.5, 0], ["Rb", "1f", 0, 0.5, 0.5], ["K", "1g", 0.5, 0, 0.5], ["F", "2m", 0.2495, 0, 0.7275], ["F", "2n", 0.2645, 0.5, 0.2752]], "relaxed_in": "r²SCAN", "starting_structure": "a calculated one from the Alexandria database"}, "values": {"r²SCAN_gap_without_the_coupling_eV": 6.3, "r²SCAN_gap_with_the_coupling_eV": 6.27, "valence_top_at": "zone-boundary point k = (0.5, 0.5, −0.5)", "conduction_bottom_at": "Γ", "valence_spin_splitting_meV": 0, "valence_spin_splitting_coefficient_α_eV_Å": 0, "conduction_spin_splitting_meV": 0, "conduction_spin_splitting_coefficient_α_eV_Å": 0}, "ground_state": {"method": "r²SCAN", "program": "dft", "energy_above_hull_meV_per_atom": 17, "magnetic_order": "none"}, "notes_on_the_results": {"notes": ["Without the coupling, the valence edge at the zone-boundary point k = (0.5, 0.5, −0.5) has three levels within 98 meV. With it, the second pair of levels there lies 42 meV lower than the first, and the third 155 meV lower. The closest fit to one threefold level has a split-off energy of 110 meV. That doesn't count as a value, since without the coupling another level lies only 102 meV beyond them, and may be among those pairs.", "Without the coupling, the conduction edge isn't a threefold level that lies clear of the other bands, so it gets no split-off energy."]}, "run_times": {"this_property": ["r²SCAN+SOC single point with band energies (8 atoms, 54 k-points, with a search for the band edges over many further k-points): 12 s on 16 vCPUs (Intel Xeon)."]}}